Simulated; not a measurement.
{"formula": "KZnFeF6", "space_group": "Imma", "property": "relaxed structure and formation energy", "method": {"name": "r²SCAN+U (U = 2.5 eV on Fe)", "program": "dft", "known_error": "On oxides and halides with a U in our tests, it missed measured formation enthalpies by 0.03 eV per atom and volumes by 1% on average. Its competing phases and elements may have used any of our builds. Put on one zero, their energies agreed within 0.13 meV per atom in nine of ten, but about one magnetic run in fifty ended in another state."}, "notes": ["The hull is built from a list of measured and predicted phases of these elements, in the same method. Most of those were relaxed by a learned potential and then loosely by DFT, which in a few left the potential's cell as it was.", "The energies of the metals with a U, and of O₂, F₂ and Cl₂, each have a shift that is fitted to measured formation enthalpies.", "In our tests on fluorides of Cr and Co, the method favoured the metal's higher valence by about 0.2 eV per metal atom, which bears on the energy above the hull.", "A label such as F1 counts that element's sites, in the structure's order.", "The formation energy is relative to bcc K, hcp Zn, Fe's fitted energy and F₂'s fitted energy.", "Our list of phases has no other structure of this formula, so none was compared.", "In our tests on five chlorides and bromides, the gap in r²SCAN with a U was up to 1.5 eV too narrow. We have tested no fluoride, whose gap may be several eV too narrow.", "r²SCAN+U can choose the wrong magnetic order, or give one to a crystal that really has none."], "structure": {"cell": {"a": 7.133, "b": 7.406, "c": 10.48}, "sites": [["K", "4e", 0, 0.25, 0.5815], ["Zn", "4c", 0.25, 0.25, 0.25], ["Fe", "4a", 0, 0, 0], ["F", "4e", 0, 0.25, 0.3258], ["F", "4e", 0, 0.25, 0.9408], ["F", "16j", 0.196, 0.0487, 0.121]], "relaxed_in": "r²SCAN+U (U = 2.5 eV on Fe)", "before_relaxation": {"source": "a guess, made by putting other elements into a known structure and scaling its cell", "space_group": "Imma", "cell": {"a": 7.21, "b": 7.331, "c": 10.33}, "sites": [["K", "4e", 0, 0.25, 0.6193], ["Zn", "4c", 0.25, 0.25, 0.25], ["Fe", "4a", 0, 0, 0], ["F", "4e", 0, 0.25, 0.3229], ["F", "4e", 0, 0.25, 0.936], ["F", "16j", 0.1891, 0.0505, 0.122]]}}, "values": {"formation_energy_eV_per_atom": -2.729, "energy_above_hull_meV_per_atom": 35, "band_gap_eV": 2.88, "gap_is_direct": true, "least_direct_gap_eV": 2.88, "density_g_per_cm3": 3.29, "volume_Å3_per_atom": 15.38, "magnetic_order": "antiferromagnetic", "kind_of_order_is_decided_in_this_method": true, "net_moment_μB_per_formula_unit": 0.0, "dimensions_of_bonding": 3, "is_polar": false, "nearest_neighbours_Å": {"Fe–F": 1.92, "Zn–F": 1.95, "K–F": 2.68}, "neighbours": {"K": "9 F (1 at 2.68, 4 at 3.13 and 4 at 3.38 Å) [2 more F at 3.57 Å]", "Zn": "6 F (2 at 1.95 and 4 at 2.05 Å) [ZnF₆ octahedron, angles 84 to 96°]", "Fe": "6 F (4 at 1.92 and 2 at 1.95 Å) [FeF₆ octahedron, angles 87 to 93°]", "F1": "2 Zn at 1.95 Å (132° apart) and 1 K at 2.68 Å", "F2": "2 Fe at 1.95 Å (143° apart)", "F3": "1 Fe at 1.92 Å, 1 Zn at 2.05 Å (Fe–F–Zn 135°) and 2 K at 3.13 and 3.38 Å"}, "shortest_distances_of_other_pairs_Å": {"Zn–Zn": 3.57, "Zn–Fe": 3.67, "Fe–Fe": 3.7, "K–Zn": 3.91}, "lowest_mixture_of_other_formulas": [{"formula": "KFeF4", "space_group": "Cmcm", "share_of_atoms": 0.667, "formation_energy_eV_per_atom": -2.843, "structure_is_from": "the Materials Project"}, {"formula": "ZnF2", "space_group": "P4_2/mnm", "share_of_atoms": 0.333, "formation_energy_eV_per_atom": -2.605, "structure_is_from": "the Materials Project"}], "energy_above_that_mixture_meV_per_atom": 35}, "notes_on_the_results": {"notes": ["DFT reaches this structure both by itself and after a learned potential has taken the relaxation's first steps. No distortion of lower symmetry was looked for, except any that an order of spins or orbitals brings, so the crystal may be unstable against one.", "Through its 6 F, Zn shares corners with 2 Zn (Zn–F–Zn 132°) and 4 Fe. Through its 6 F, Fe shares corners with 4 Zn and 2 Fe (Fe–F–Fe 143°). That count leaves out K.", "Occupations of the d shells' natural orbitals, out of 1 for each spin, with U = 2.5 eV on Fe: Fe, majority 0.99 × 5 and minority 0.22, 0.19, 0.08 × 2, 0.07.", "The band gap is direct, at the zone-boundary point k = (0, 0.5, 0.5). Here k is in the reciprocal axes of the conventional cell."]}, "run_times": {"relaxation_and_ground_state": ["The learned potential PET-OMat, first guess at the structure, which DFT may not use (18 atoms): 12 s on 4 vCPUs (AMD EPYC).", "r²SCAN+U single point, 9 runs (spin-polarised): from 14 s (18 atoms, 3×3×3 k-mesh, light settings) to 32 s (18 atoms, 48 k-points) on 4 vCPUs (Intel Xeon), summing to 3.1 min.", "r²SCAN+U single point, 8 runs (spin-polarised): from 6 s (36 atoms, 16 k-points, light settings) to 38 s (18 atoms, 144 k-points) on 16 vCPUs, summing to 2.2 min.", "r²SCAN+U relaxation, 3 runs (18 atoms, spin-polarised): from 13 s (45 k-points, 4 steps) to 17 s (3×3×3 k-mesh, 6 steps) on 16 vCPUs (Intel Xeon), summing to 44 s.", "r²SCAN+U single point (18 atoms, 3×3×3 k-mesh, light settings): 50 s on 4 vCPUs (Intel Xeon).", "r²SCAN+U single point with band energies, 3 runs (18 atoms, 144 k-points, spin-polarised): from 14 s (bands at 79 k-points) to 39 s (bands at 56 k-points) on 16 vCPUs, summing to 72 s.", "Together these used 83 vCPU-minutes."]}}